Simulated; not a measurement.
{"formula": "GeSe", "space_group": "Pmmn", "property": "Bader charges", "method": {"name": "r²SCAN, with Bader's analysis of the density", "program": "our DFT code", "known_error": "In our tests on over 100 crystals, our DFT code's and VASP's mean charges of an element differed by 0.01 e in the median, and by about 0.3 e at most, in perchlorates, where our DFT code's match a calculation with all the electrons."}, "notes": ["A Bader charge is not an oxidation state: in a salt it's usually smaller, and in an alloy it also counts how the atoms share the space.", "Our own script averages the atoms' charges, and gives any maximum of the density on a bond between two like atoms of a non-metal or metalloid to those atoms."], "caution": "The crystal's structure or ground state is in some doubt; see the notes after the results.", "structure": {"origin_choice": 2, "cell": {"a": 3.895, "b": 5.701, "c": 4.275}, "sites": [["Ge", "2a", 0.25, 0.25, 0.1815], ["Se", "2b", 0.25, 0.75, 0.2195]], "relaxed_in": "r²SCAN", "starting_structure": "a calculated one from the Alexandria database"}, "values": {"mean_charges_e": {"Ge": 0.71, "Se": -0.71}, "mean_basin_volumes_Å3": {"Ge": 19.4, "Se": 28.1}}, "ground_state": {"method": "r²SCAN", "program": "our DFT code", "energy_above_hull_meV_per_atom": 85, "magnetic_order": "none"}, "notes_on_the_results": {"notes": ["The remaining notes are on the crystal's structure and ground state.", "Another structure of this formula, one from Alexandria in space group R-3m, lies 82 meV per atom below the crystal.", "Another structure of this formula, a measured one (COD 1528768) in space group Pnma, lies 49 meV per atom below the crystal.", "In r²SCAN, a gap as narrow as this crystal's is often half the real one, or less."]}, "run_times": {"this_property": ["Our DFT code, r²SCAN single point with Bader charges (4 atoms, 420 k-points): 8 s on 4 vCPUs (AMD EPYC)."]}}